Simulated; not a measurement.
{"formula": "ZnNiP2O7", "space_group": "P-1", "property": "altermagnetism and spin splitting", "method": {"name": "r²SCAN+U (U = 2.4 eV on Ni)", "program": "dft", "known_error": "Its classing of a given order agreed with a second analysis for all 137 antiferromagnets in our tests, so it is as sure as the calculated order and structure."}, "notes": ["In the calculated order, spins are opposed in all of the Ni–Ni pairs at 4.08 Å and in none at 4.98 Å. The real crystal's pattern can be another.", "The remaining notes are on the crystal's structure and ground state.", "In our tests on oxides of divalent Mn or Ni, the gap in r²SCAN with a U was mostly too narrow, by up to 1.8 eV.", "r²SCAN+U can choose the wrong magnetic order, or give one to a crystal that really has none."], "caution": "The crystal's structure or ground state is in some doubt; see the notes after the results.", "structure": {"cell": {"a": 5.489, "b": 6.316, "c": 7.317, "alpha": 82.45, "beta": 87.28, "gamma": 71.86}, "sites": [["Zn", "2i", 0.1785, 0.3452, 0.3424], ["Ni", "2i", 0.2354, 0.8379, 0.8037], ["P", "2i", 0.2699, 0.8046, 0.3901], ["P", "2i", 0.3083, 0.3134, 0.9058], ["O", "2i", 0.1098, 0.0463, 0.3272], ["O", "2i", 0.1099, 0.6457, 0.4289], ["O", "2i", 0.1395, 0.5494, 0.8334], ["O", "2i", 0.1902, 0.1324, 0.889], ["O", "2i", 0.4058, 0.3082, 0.0993], ["O", "2i", 0.4383, 0.7225, 0.2179], ["O", "2i", 0.438, 0.7923, 0.5545]], "relaxed_in": "r²SCAN+U (U = 2.4 eV on Ni)", "starting_structure": "a calculated one from the Materials Project"}, "values": {"is_altermagnet": false, "largest_spin_moment_within_a_sphere_μB": 1.71}, "ground_state": {"method": "r²SCAN+U", "program": "dft", "energy_above_hull_meV_per_atom": 16, "magnetic_order": "antiferromagnetic"}, "notes_on_the_results": {"notes": ["It isn't an altermagnet, since a translation takes one spin's atoms to the other's, which makes the two spins' bands the same at every k-point. None of the orders that were searched is one.", "The remaining notes are on the crystal's structure and ground state.", "The crystal lies 16 meV per atom above another structure of this formula, one from the Materials Project in space group P2_1/c."]}}